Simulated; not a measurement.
{"formula": "Rb3KAg2Sb2", "space_group": "Pm", "property": "spin–orbit splittings at the band edges", "method": {"name": "r²SCAN with spin–orbit coupling", "program": "dft", "known_error": "In our tests on 11 semiconductors with no atom heavier than tellurium, r²SCAN's split-off energies were typically 5% under the measured ones (in Carrier and Wei, arXiv:cond-mat/0403409), while its gaps are usually too narrow, and its spin splittings have had only one test against measurement (Sakano et al., arXiv:1205.3005)."}, "notes": ["The bands, and so the gap, were made self-consistent with spin–orbit coupling, with no atom moved.", "Coordinates of k are in the reciprocal axes of the conventional cell.", "The remaining notes are on the crystal's structure and ground state.", "The gap in r²SCAN+rVV10 is typically 20 to 30% too narrow, by our tests."], "structure": {"cell": {"a": 6.672, "b": 6.372, "c": 6.99, "beta": 104.3}, "sites": [["Rb", "1a", 0, 0, 0], ["Rb", "1a", 0.3501, 0, 0.6661], ["Rb", "1b", 0.0669, 0.5, 0.3547], ["K", "1b", 0.7202, 0.5, 0.6869], ["Ag", "2c", 0.5327, 0.249, 0.1811], ["Sb", "1a", 0.7885, 0, 0.4436], ["Sb", "1b", 0.2852, 0.5, 0.9138]], "relaxed_in": "r²SCAN+rVV10", "starting_structure": "a calculated one from the Open Quantum Materials Database"}, "values": {"r²SCAN_gap_without_the_coupling_eV": 1.47, "r²SCAN_gap_with_the_coupling_eV": 1.45, "valence_top_at": "zone-boundary point k = (0.5, 0, −0.5)", "conduction_bottom_at": "Γ", "valence_spin_splitting_meV": 0, "valence_spin_splitting_coefficient_α_eV_Å": "under 0.05", "conduction_spin_splitting_meV": 0, "conduction_spin_splitting_coefficient_α_eV_Å": 0.07}, "ground_state": {"method": "r²SCAN+rVV10", "program": "dft", "energy_above_hull_meV_per_atom": 3, "magnetic_order": "none"}, "notes_on_the_results": {"notes": ["Without the coupling, the valence edge at the zone-boundary point k = (0.5, 0, −0.5) has three levels within 524 meV. With it, the second pair of levels there lies 383 meV lower than the first, and the third 653 meV lower. The closest fit to one threefold level has a split-off energy of 322 meV. That doesn't count as a value, since levels so far apart may be unrelated, and fit by chance.", "Without the coupling, the conduction edge isn't a threefold level that lies clear of the other bands, so it gets no split-off energy.", "Spins at the valence edge: the band's two branches lie within 1 meV of each other. Near the zone-boundary point k = (0.5, 0, −0.5) they have no splitting that is linear in k, or one with a coefficient under 0.05 eV Å. The fit gives about 0.044, which is too small to be resolved here.", "Spins at the conduction edge: the band's two branches lie within 1 meV of each other. Near Γ they part by 2αk, with a linear coefficient α of 0.07 eV Å along [0 1 0], under 0.05 along [3 0 1], and next to nothing at right angles to both. The spins circle round the point at right angles to k, in Rashba's pattern. Their component along any one axis makes up at most 68% of their squared length, with each direction of k weighted by its splitting squared. Rashba's pattern makes up 94% of the spins' squared length, with the same weights."]}, "run_times": {"this_property": ["r²SCAN single point, 2 runs (8 atoms): 25 s (36 k-points) and 79 s (150 k-points) on 4 vCPUs (Intel Xeon).", "r²SCAN single point with band energies, 2 runs (8 atoms, 36 k-points): 23 s (bands at 10 k-points) and 68 s (bands at 85 k-points) on 4 vCPUs (Intel Xeon).", "r²SCAN+SOC single point with band energies (8 atoms, 36 k-points, with a search for the band edges over many further k-points): 27 s on 16 vCPUs (AMD EPYC).", "Together these used 20 vCPU-minutes."]}}